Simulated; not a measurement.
{"formula": "BS", "space_group": "R3m", "property": "effective masses", "method": {"name": "r²SCAN+rVV10 without spin–orbit coupling or phonons, as the bare bands' conductivity masses, averaged over each edge's carriers at 300 K", "program": "The DFT code and BoltzTraP2 26.3.1", "known_error": "In our tests against HSE06 with spin–orbit coupling, r²SCAN's mean masses were 8% off for the electrons of 12 semiconductors and 13% off for the holes of nine, which were mostly too light."}, "notes": ["A carrier's mass is the harmonic mean over directions.", "The distance to the next band is the least at one k-point, among the states within 0.1 eV of the edge.", "Coordinates of k are in the reciprocal axes of the conventional cell.", "The remaining notes are on the crystal's structure and ground state.", "The gap in r²SCAN+rVV10 is typically 20 to 30% too narrow, by our tests."], "values": {"electron_mass_mₑ": 0.43, "electron_masses_by_direction_mₑ": {"in the ab plane": 0.3, "along c": 2.6}, "electron_density_of_states_mass_mₑ": 4.2, "effective_density_of_conduction_states_at_300_K_per_cm3": 2.1e+20, "conduction_bottom_at": "near k = (0, 0.38, 0.04)", "distance_to_the_next_conduction_band_eV": 0.68, "hole_mass_mₑ": 0.64, "hole_masses_by_direction_mₑ": {"in the ab plane": 2.2, "along c": 0.26}, "hole_density_of_states_mass_mₑ": 1.2, "effective_density_of_valence_states_at_300_K_per_cm3": 3.2e+19, "valence_top_at": "zone-boundary point k = (0, 0, 1.5)", "distance_to_the_next_valence_band_eV": 1.35}, "measured": ["Measured: hole mass 0.93 m_e (in the basal plane, 295 K, micro-ARPES)."], "structure": {"cell": {"a": 3.035, "c": 20.69}, "sites": [["B", "3a", 0, 0, 0], ["B", "3a", 0, 0, 0.0833], ["S", "3a", 0, 0, 0.2925], ["S", "3a", 0, 0, 0.4575]], "relaxed_in": "r²SCAN+rVV10", "starting_structure": "a calculated one from the Alexandria database"}, "ground_state": {"method": "r²SCAN+rVV10", "program": "dft", "energy_above_hull_meV_per_atom": 10, "magnetic_order": "none"}, "notes_on_the_results": {"notes": ["The conduction band comes within 0.02 eV of its bottom at a point near k = (0, 0.38, 0.02) too.", "The remaining notes are on the crystal's structure and ground state.", "The crystal's relaxation began in space group Cm with 4 atoms in the primitive cell, and ended within 0.03 Å of the higher symmetry of space group R3m.", "The crystal lies 10 meV per atom above another structure of this formula, one from our own calculations in space group C2/m."]}, "run_times": {"this_property": ["r²SCAN+rVV10 single point with band energies, 6 runs (4 atoms, 192 k-points): from 6 s (bands at 261 k-points) to 10 s (bands at 320 k-points) on 4 vCPUs, summing to 49 s.", "BoltzTraP2, band interpolation and Boltzmann transport (4 atoms, 2 bands, 772 irreducible k-points): 20 s on 4 vCPUs (AMD EPYC).", "Together these used 4.6 vCPU-minutes."]}}